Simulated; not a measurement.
{"formula": "YNbRh2Sb2", "space_group": "Pmn2_1", "property": "Mössbauer parameters", "of": {"nucleus": "121Sb"}, "method": {"name": "r²SCAN", "program": "dft", "known_error": "In our tests its isomer shifts missed 16 measured ones by 0.5 mm/s on average, and its quadrupole couplings missed 83 measured ones of various elements, three of them Sb's, by 10% in the median."}, "notes": ["The parameters are for atoms at rest. Velocities are for the γ ray of 37.13 keV. The coupling is eQVzz, for the ground level's tabulated quadrupole moment Q of −543 mb (Stone, IAEA, INDC(NDS)-0833, 2021). A site's number counts its element's sites in the structure's order.", "The isomer shift is against InSb, from the density at the nucleus by a straight line that is fitted to the measured shifts of 16 sites. In our tests that line put InSb itself at +0.47 mm/s, and not at zero. How well it ranks similar crystals hasn't been tested.", "Spin–orbit coupling is left out, which can move the gradients at and beside Sb. In our tests it moved some heavy elements' by next to nothing, and Bi's in Bi₂Se₃ by over half.", "Where the asymmetry is near 1, the signs and Vzz's axis say little."], "caution": "The crystal's structure or ground state is in some doubt; see the notes after the results.", "values": {"sites": {"Sb1": {"isomer_shift_mm_per_s": 2.1, "quadrupole_coupling_mm_per_s": -2.31, "Vzz_1e21_V_per_m2": 5.28, "asymmetry": 0.95, "Vzz_axis": "along b"}, "Sb2": {"isomer_shift_mm_per_s": 2.34, "quadrupole_coupling_mm_per_s": 1.85, "Vzz_1e21_V_per_m2": -4.23, "asymmetry": 0.8, "Vzz_axis": "at 45° to its shortest bond (to Rh)"}}, "mean_isomer_shift_mm_per_s": 2.22}, "structure": {"cell": {"a": 4.476, "b": 8.972, "c": 6.337}, "sites": [["Y", "2a", 0, 0.1236, 0], ["Nb", "2a", 0, 0.6208, 0.0142], ["Rh", "2a", 0, 0.3905, 0.2737], ["Rh", "2a", 0, 0.849, 0.2341], ["Sb", "2a", 0, 0.13, 0.4957], ["Sb", "2a", 0, 0.624, 0.523]], "relaxed_in": "r²SCAN", "starting_structure": "a calculated one from the Open Quantum Materials Database"}, "ground_state": {"method": "r²SCAN", "program": "dft", "energy_above_hull_meV_per_atom": 0, "magnetic_order": "none"}, "notes_on_the_results": {"notes": ["By Löwdin's projections, Sb1's valence shell holds 1.49 s and 3.69 p electrons, of which the p orbital along the axis of Vzz holds 1.22 electrons, and the two across it 1.23 each on average; Sb2's valence shell holds 1.49 s and 3.60 p electrons, of which the p orbital along the axis of Vzz holds 1.21 electrons, and the two across it 1.19 each on average. These counts move charge from anions to cations, so they compare only between sites with like neighbours, and to about 0.03 electron. In our tests an imbalance of under 0.2 electron followed the gradient poorly. In a few test crystals an s electron was worth about −19 mm/s of shift, and a p electron +1.", "The remaining notes are on the crystal's structure and ground state.", "Without spin–orbit coupling, a narrow gap in r²SCAN of a compound of Sb, Te, Hg or Tl can be too wide as well as too narrow."]}, "run_times": {"this_property": ["r²SCAN single point with electric field gradients (12 atoms, 144 k-points): 32 s on 4 vCPUs (AMD EPYC).", "r²SCAN single point (12 atoms, 144 k-points): 47 s on 4 vCPUs (AMD EPYC).", "Together these used 5.3 vCPU-minutes."]}}